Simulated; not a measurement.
{"formula": "Cs3Sb2Br9", "space_group": "P-3m1", "property": "Mössbauer parameters", "of": {"nucleus": "121Sb"}, "method": {"name": "r²SCAN+rVV10", "program": "dft", "known_error": "In our tests its isomer shifts missed 16 measured ones by 0.5 mm/s on average, and its quadrupole couplings missed 83 measured ones of various elements, three of them Sb's, by 10% in the median."}, "notes": ["The parameters are for atoms at rest. Velocities are for the γ ray of 37.13 keV. The coupling is eQVzz, for the ground level's tabulated quadrupole moment Q of −543 mb (Stone, IAEA, INDC(NDS)-0833, 2021).", "The isomer shift is against InSb, from the density at the nucleus by a straight line that is fitted to the measured shifts of 16 sites. In our tests that line put InSb itself at +0.47 mm/s, and not at zero. How well it ranks similar crystals hasn't been tested.", "Spin–orbit coupling is left out, which can move the gradients at and beside Sb. In our tests it moved some heavy elements' by next to nothing, and Bi's in Bi₂Se₃ by over half.", "The remaining notes are on the crystal's structure and ground state.", "The gap of a halide in r²SCAN+rVV10 is typically 25 to 35% too narrow, by our tests.", "With spin–orbit coupling a gap in r²SCAN+rVV10 is usually too narrow, so it needn't be nearer the real one than the gap without."], "structure": {"cell": {"a": 7.829, "c": 9.668}, "sites": [["Cs", "1a", 0, 0, 0], ["Cs", "2d", "1/3", "2/3", 0.3305], ["Sb", "2d", "1/3", "2/3", 0.8087], ["Br", "3e", 0.5, 0, 0], ["Br", "6i", 0.1676, 0.8324, 0.6602]], "relaxed_in": "r²SCAN+rVV10", "starting_structure": "a guess, made by putting other elements into another crystal's structure, and relaxing or resizing it with learned potentials"}, "values": {"sites": {"Sb": {"isomer_shift_mm_per_s": -8.65, "quadrupole_coupling_mm_per_s": 1.74, "Vzz_1e21_V_per_m2": -3.96, "asymmetry": 0, "Vzz_axis": "along c"}}}, "ground_state": {"method": "r²SCAN+rVV10", "program": "dft", "energy_above_hull_meV_per_atom": 0, "magnetic_order": "none"}, "notes_on_the_results": {"notes": ["By Löwdin's projections, Sb's valence shell holds 1.93 s and 2.18 p electrons, of which the p orbital along the axis of Vzz holds 0.75 electrons, and the two across it 0.71 each on average. These counts move charge from anions to cations, so they compare only between sites with like neighbours, and to about 0.03 electron. In our tests an imbalance of under 0.2 electron followed the gradient poorly. In a few test crystals an s electron was worth about −19 mm/s of shift, and a p electron +1.", "The remaining notes are on the crystal's structure and ground state.", "The crystal's relaxation began in space group C2/m with 14 atoms in the primitive cell, and ended within 0.03 Å of the higher symmetry of space group P-3m1."]}, "run_times": {"this_property": ["r²SCAN+rVV10 single point with electric field gradients (14 atoms, 90 k-points): 5 s on 16 vCPUs (AMD EPYC).", "r²SCAN+rVV10 single point (14 atoms, 90 k-points): 17 s on 16 vCPUs (Intel Xeon).", "Together these used 5.9 vCPU-minutes."]}}